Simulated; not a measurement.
{"formula": "Ag2CdSiTe2Se2", "space_group": "C2", "property": "point defect", "of": {"defect": "In on Cd's site"}, "method": {"name": "r²SCAN+rVV10 supercell at one k-point, searched from several starting structures in PBEsol, corrected for its size, and set against HSE06's band edges", "program": "VASP 6.6.1, with our DFT code for the band edges and the permittivity, and pydefect 0.10.1 for the correction"}, "notes": ["Charges from +1 to −1 were calculated, in a supercell of 48 atoms whose images lie 11.4 Å apart. There, at one mean-value k-point, away from Γ, VASP relaxed twelve defect structures with PBEsol, and then, with r²SCAN+rVV10, the best at each charge that the defect held. A relaxation stops, often at its first step in the second functional, once it is predicted to gain under 4 meV more in the first or 8 meV in the second, and that gain is counted. One that runs out of steps may have up to 50 meV left. The size correction (after Kumagai and Oba) uses a static permittivity of 10.2 to 11.5 by axis.", "Only the nearest neighbours are listed, so longer bonds may be left out.", "The remaining notes are on the crystal's structure and ground state.", "r²SCAN+rVV10 puts Cu's and Ag's filled d levels too high, so such a compound's gap is typically 0.6 to 1.1 eV too narrow, and can close.", "With spin–orbit coupling a gap in r²SCAN+rVV10 is usually too narrow, so it needn't be nearer the real one than the gap without."], "caution": "Some of these results are doubtful; see the notes after them.", "structure": {"cell": {"a": 13.541, "b": 6.044, "c": 6.004, "beta": 114.75}, "sites": [["Ag", "4c", 0.2487, 0, 0.2842], ["Cd", "2a", 0, 0.533, 0], ["Si", "2b", 0, 0.051, 0.5], ["Te", "4c", 0.1277, 0.8039, 0.8387], ["Se", "4c", 0.1102, 0.253, 0.3738]], "relaxed_in": "r²SCAN+rVV10", "starting_structure": "a calculated one from the Open Quantum Materials Database"}, "values": {"host_band_gap_eV": 1.33, "stable_charges": [1, -1], "further_charges_may_be_stable": true, "transition_levels": [{"charges": "+1/-1", "above_valence_band_eV": 1.17, "below_conduction_band_eV": 0.16}], "formation_energy_with_fermi_level_at_valence_band_top_eV": {"+1": -0.3, "-1": 2.05}, "formation_energy_with_fermi_level_in_mid_gap_eV": 0.36, "growth_for_these_energies": {"favours_the_defect": "most", "chemical_potentials_from_elements_at_0_K_eV": {"In": -0.81, "Cd": -0.79}, "in_equilibrium_with": ["the phases into which the crystal would decompose, in its place", "elemental Si", "solid Ag₂Te from the Materials Project", "solid CdTe from the Materials Project", "solid SiSe₂ (structure by analogy)", "solid AgInTe₂ from the Materials Project", "solid InSiSe₃ (structure by analogy)"]}}, "ground_state": {"method": "r²SCAN+rVV10", "program": "our DFT code", "energy_above_hull_meV_per_atom": 60, "magnetic_order": "none"}, "notes_on_the_results": {"notes": ["Aligned by the mean electrostatic potential, HSE06's valence-band top lies 0.34 eV below r²SCAN+rVV10's, and its conduction-band bottom 0.20 eV above r²SCAN+rVV10's, whose gap is 0.79 eV with the supercell's settings. These values leave out spin–orbit coupling, which narrows the ground state's gap by 0.11 eV. Unless it is said below, a deep level stays put while those edges move, so its depth changes by that edge's shift.", "The level (+1/−1) takes more than one electron at once, but there the charge 0 lies 0.04 eV higher with its electron self-trapped (and its self-interaction taken out), so near that a negative U isn't shown.", "At a charge of +1, it has 2 Se at 2.66 Å and 2 Te at 2.82 Å, where Cd had 2 Se at 2.71 Å and 2 Te at 2.83 Å. At a charge of −1, it has 2 Se at 2.87 to 3.13 Å, 2 Ag at 3.02 to 3.47 Å and 2 Te at 3.14 to 3.24 Å, where Cd had 2 Se at 2.71 Å and 2 Te at 2.83 Å, and lies 1.0 Å off the site, and one Te atom has moved 0.9 Å away from the defect's site.", "These energies put the crystal 60 meV per atom above its competing phases of other formulas, so it is taken as level with them, which narrows the chemical potentials' range or fixes them.", "These further numbers aren't settled. The distortion that traps the electron costs 0.32 eV, so that its light would peak at 0.90 eV.", "With the Fermi level at the valence-band top, the formation energy is 0.92 eV at a charge of 0. By these runs that charge is never stable.", "With the Fermi level less than 0.30 eV above the valence-band top its energy is below zero, so it would form until it had pushed the Fermi level back. No growth is in equilibrium with so unstable a crystal. Its own atoms' chemical potentials are on average 0.06 eV higher than those that are used, and one element's may be many times that, which would shift the formation energies, but not the levels."], "on_the_method": {"known_error": "Twenty donors' levels were 0.15 eV from measured ones on average, but the seven deeper than 0.1 eV were 0.4 off and the worst 1.4; formation energies were 0.5 eV off for Schottky and Frenkel pairs, nearly all in halides, and a like calculation of neutral oxygen vacancies was 0.8 eV off."}}, "run_times": {"this_property": ["Our DFT code, r²SCAN single point, 2 runs (8 atoms): 10 s (48 k-points) and 22 s (200 k-points) on 4 vCPUs.", "Our DFT code, r²SCAN single point with band energies, 3 runs (8 atoms, 96 k-points): from 16 s (bands at 17 k-points) to 44 s (bands at 180 k-points) on 4 vCPUs, summing to 96 s.", "Our DFT code, HSE06 single point with band energies (8 atoms, 75 k-points, bands at 2 k-points): 2.4 min on 16 vCPUs (AMD EPYC).", "Our DFT code, HSE06 single point (8 atoms, 75 k-points): 1.8 min on 16 vCPUs (AMD EPYC).", "Our DFT code, r²SCAN single point with band energies (8 atoms, 100 k-points, bands at 4 k-points): 16 s on 4 vCPUs (AMD EPYC).", "Our DFT code, r²SCAN DFPT Γ-point phonons, permittivity and Born charges with their ground state (8 atoms, 96 k-points, 648-point k-mesh for the density and further k-points of its own for the field's response): 3.2 min on 16 vCPUs (AMD EPYC).", "pydefect, finite-size charge corrections, 14 runs: 2 to 4 s each on 4 vCPUs (AMD EPYC), summing to 30 s.", "Its runs, timed or not, include those on the perfect crystal, and any on an element, but not those behind its hull of competing phases."]}}